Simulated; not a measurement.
{"formula": "PbTcO4I", "space_group": "C2/m", "property": "band gap", "method": {"name": "HSE06, without phonons or spin–orbit coupling, but for the values that name the coupling", "program": "dft", "known_error": "We have no test on such crystals, and in our tests on other compounds of early transition metals HSE06 was usually wider than the measured gap, mostly an edge of absorption, by 0.4 to 1.0 eV."}, "notes": ["HSE06's band edges were sought on its k-mesh, at points where the ground state's bands lie at or near their edges, and where its own levels pointed to a narrower gap. So a place that symmetry doesn't fix is usually taken from those bands, and is only rough.", "The change that spin–orbit coupling makes to the gap is from HSE06 made self-consistent with it.", "In our tests on five halides of Tl or Pb, HSE06's gap with the coupling was 0.4 to 1.0 eV narrower than the measured one.", "Coordinates of k are in the reciprocal axes of the conventional cell."], "caution": "The crystal's structure or ground state is in some doubt; see the notes after the results.", "structure": {"cell": {"a": 11.31, "b": 7.705, "c": 7.585, "beta": 107.33}, "sites": [["Pb", "4i", 0.2165, 0, 0.1386], ["Tc", "4i", 0.3651, 0, 0.7468], ["O", "4i", 0.2975, 0, 0.5131], ["O", "4i", 0.4784, 0, 0.2073], ["O", "8j", 0.1804, 0.3204, 0.1531], ["I", "4i", 0.0235, 0, 0.7499]], "relaxed_in": "r²SCAN+rVV10", "starting_structure": "a calculated one from the Alexandria database"}, "values": {"band_gap_eV": 1.88, "gap_type": "indirect", "valence_top_at": "near k = (0, 0.33, 0)", "conduction_bottom_at": "near k = (0.85, 0, 0.3)", "least_direct_gap_eV": 1.94, "least_direct_gap_at": "zone-boundary point k = (1, 0, 0)", "band_gap_with_spin_orbit_eV": 1.76, "least_direct_gap_with_spin_orbit_eV": 1.81}, "ground_state": {"method": "r²SCAN+rVV10", "program": "dft", "energy_above_hull_meV_per_atom": 44, "band_gap_eV": 1.36, "band_gap_with_spin_orbit_eV": 1.29, "magnetic_order": "none"}, "notes_on_the_results": {"notes": ["The remaining notes are on the crystal's structure and ground state.", "The crystal's strongest bonds, judged by their lengths, formed layers before its relaxation, and now form a three-dimensional network."]}, "run_times": {"this_property": ["HSE06 single point with band energies, 2 runs (14 atoms): 22 s (18 k-points, bands at 3 k-points) and 56 s (48 k-points, bands at 6 k-points) on 16 vCPUs (Intel Xeon).", "HSE06+SOC single point with band energies (14 atoms, 18 k-points, bands at 3 k-points): 99 s on 32 vCPUs (Intel Xeon).", "Together these used 74 vCPU-minutes."]}}